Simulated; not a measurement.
{"formula": "Hf6IrSn2", "space_group": "P-62m", "property": "relaxed structure and formation energy", "method": {"name": "r²SCAN", "program": "dft", "known_error": "On alloys and other crystals with few anions or none in our tests, it missed measured formation enthalpies by 0.05 eV per atom and volumes by 1.5% on average. Its competing phases and elements may have used any of our builds. Put on one zero, their energies agreed within 0.13 meV per atom in nine of ten, but about one magnetic run in fifty ended in another state."}, "notes": ["A learned potential took the relaxation's first steps, and DFT finished it. No distortion of lower symmetry was looked for, except any that an order of spins or orbitals brings, so the crystal may be unstable against one.", "The values with spin–orbit coupling rest on a further run, with no atom moved. All the others leave it out.", "The hull is built from a list of measured and predicted phases of these elements, in the same method. Most of those were relaxed by a learned potential and then loosely by DFT, which in a few left the potential's cell as it was.", "In our tests the cohesive energies of 22 transition metals missed by 0.4 eV per atom on average, and a compound carries its elements' errors in proportion.", "The states at the Fermi level are averaged over about 0.1 eV.", "A label such as Hf1 counts that element's sites, in the structure's order.", "The formation energy is relative to hcp Hf, fcc Ir and grey Sn.", "Our list of phases has no other structure of this formula, so none was compared.", "r²SCAN puts grey tin, the reference for Sn, about 0.1 eV per atom too far below white tin, the metal (against the real difference in Mehl et al., arXiv:2010.07168). So a metal's formation energy can be about 0.1 eV too high for each Sn atom, as our fit to measured intermetallics also finds, with a wide scatter. That changes its energy above the hull only where elemental Sn is a competing phase."], "structure": {"cell": {"a": 7.985, "c": 3.453}, "sites": [["Hf", "3f", 0.3942, 0, 0], ["Hf", "3g", 0.7474, 0, 0.5], ["Ir", "1a", 0, 0, 0], ["Sn", "2d", "1/3", "2/3", 0.5]], "relaxed_in": "r²SCAN", "before_relaxation": {"source": "a calculated one from the Alexandria database", "space_group": "P-62m", "cell": {"a": 7.993, "c": 3.48}, "sites": [["Hf", "3f", 0.3933, 0, 0], ["Hf", "3g", 0.7472, 0, 0.5], ["Ir", "1a", 0, 0, 0], ["Sn", "2d", "1/3", "2/3", 0.5]]}}, "values": {"formation_energy_eV_per_atom": -0.543, "energy_above_hull_meV_per_atom": 0, "cohesive_energy_eV_per_atom": 6.3, "band_gap_eV": 0.0, "states_at_fermi_level_per_eV_per_atom": 0.63, "unenhanced_sommerfeld_coefficient_mJ_per_K2_per_mol_of_atoms": 1.48, "density_g_per_cm3": 13.07, "volume_Å3_per_atom": 21.18, "magnetic_order": "none", "formation_energy_with_spin_orbit_eV_per_atom": -0.549, "band_gap_with_spin_orbit_eV": 0.0, "states_at_fermi_level_with_spin_orbit_per_eV_per_atom": 0.63, "dimensions_of_bonding": 3, "is_polar": false, "nearest_neighbours_Å": {"Hf–Ir": 2.65, "Hf–Sn": 3.0}, "neighbours": {"Hf1": "4 Sn at 3.00 Å, 1 Ir at 3.15 Å and 8 Hf (4 at 3.26, 2 at 3.31 and 2 at 3.45 Å)", "Hf2": "2 Ir at 2.65 Å (81° apart), 2 Sn at 3.04 Å and 10 Hf at 3.26 to 3.49 Å", "Ir": "9 Hf (6 at 2.65 and 3 at 3.15 Å)", "Sn": "9 Hf (6 at 3.00 and 3 at 3.04 Å) and 2 Sn at 3.45 Å"}, "shortest_distances_of_other_pairs_Å": {"Ir–Ir": 3.45}, "lowest_mixture_of_other_formulas": [{"formula": "Hf5Sn3", "space_group": "P6_3/mcm", "share_of_atoms": 0.593, "formation_energy_eV_per_atom": -0.433, "structure_is_from": "the Materials Project"}, {"formula": "Hf2Ir", "space_group": "Pnma", "share_of_atoms": 0.333, "formation_energy_eV_per_atom": -0.812, "structure_is_from": "OQMD"}, {"formula": "Hf", "share_of_atoms": 0.074}], "energy_above_that_mixture_meV_per_atom": -15}, "notes_on_the_results": {"notes": ["The relaxed crystal is itself among the listed phases, one from Alexandria.", "No lower state came from starting with parallel spins."]}, "run_times": {"relaxation_and_ground_state": ["The learned potential PET-MAD, first guess at the structure, which DFT may not use (9 atoms): 20 s on 4 vCPUs (AMD EPYC).", "r²SCAN single point, 5 runs (9 atoms): from 14 s (250 k-points, light settings) to 38 s (686 k-points) on 4 vCPUs (AMD EPYC), summing to 2.0 min.", "r²SCAN relaxation (9 atoms, 275 k-points, 6 steps): 46 s on 4 vCPUs (AMD EPYC).", "r²SCAN relaxation (9 atoms, 686 k-points, 5 steps): 21 s on 16 vCPUs (AMD EPYC).", "r²SCAN single point with band energies (9 atoms, 300 k-points, bands at 140 k-points): 24 s on 16 vCPUs (AMD EPYC).", "r²SCAN single point with density of states (9 atoms, 144 k-points, 1,152-point k-mesh for the density of states): 30 s on 4 vCPUs (AMD EPYC).", "r²SCAN+SOC single point with density of states (9 atoms, 144 k-points, 1,152-point k-mesh for the density of states): 46 s on 16 vCPUs (AMD EPYC).", "Together these used 39 vCPU-minutes."]}}